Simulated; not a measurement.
{"formula": "LiCuSbO4", "space_group": "Imma", "property": "relaxed structure and formation energy", "method": {"name": "r²SCAN", "program": "dft", "known_error": "On oxides and halides in our tests, it missed measured formation enthalpies by 0.07 eV per atom and volumes by 1% on average. Its competing phases and elements may have used any of our builds. Put on one zero, their energies agreed within 0.13 meV per atom in nine of ten, but about one magnetic run in fifty ended in another state."}, "notes": ["A learned potential took the relaxation's first steps, and DFT finished it. No distortion of lower symmetry was looked for, except any that an order of spins or orbitals brings, so the crystal may be unstable against one.", "The values with spin–orbit coupling rest on a further run, with no atom moved and the spins started along c. All the others leave it out.", "The hull is built from a list of measured and predicted phases of these elements, in the same method. Most of those were relaxed by a learned potential and then loosely by DFT, which in a few left the potential's cell as it was.", "In our tests the cohesive energies of 22 transition metals missed by 0.4 eV per atom on average, and a compound carries its elements' errors in proportion.", "A label such as O1 counts that element's sites, in the structure's order.", "The formation energy is relative to bcc Li, fcc Cu, rhombohedral Sb and O₂ molecules.", "The relaxed crystal is itself among the listed phases, one from the Materials Project.", "r²SCAN can choose the wrong magnetic order, or give one to a crystal that really has none."], "caution": "Some of these results are doubtful; see the notes after them.", "structure": {"cell": {"a": 5.725, "b": 6.04, "c": 9.224}, "sites": [["Li", "4e", 0, 0.25, 0.6559], ["Cu", "4c", 0.25, 0.25, 0.25], ["Sb", "4a", 0, 0, 0], ["O", "8h", 0, 0.0294, 0.2143], ["O", "8i", 0.2318, 0.25, 0.9862]], "relaxed_in": "r²SCAN", "before_relaxation": {"source": "a calculated one from the Materials Project", "space_group": "Imma", "cell": {"a": 5.859, "b": 6.104, "c": 9.151}, "sites": [["Li", "4e", 0, 0.25, 0.6498], ["Cu", "4c", 0.25, 0.25, 0.25], ["Sb", "4a", 0, 0, 0], ["O", "8h", 0, 0.0295, 0.2184], ["O", "8i", 0.2295, 0.25, 0.9858]]}}, "values": {"formation_energy_eV_per_atom": -1.503, "energy_above_hull_meV_per_atom": 41, "cohesive_energy_eV_per_atom": 4.27, "band_gap_eV": 1.45, "gap_is_direct": false, "least_direct_gap_eV": 1.65, "density_g_per_cm3": 5.34, "volume_Å3_per_atom": 11.39, "magnetic_order": "ferromagnetic", "kind_of_order_is_decided_in_this_method": false, "net_moment_μB_per_formula_unit": 1.0, "formation_energy_with_spin_orbit_eV_per_atom": -1.497, "band_gap_with_spin_orbit_eV": 1.44, "dimensions_of_bonding": 3, "is_polar": false, "nearest_neighbours_Å": {"Cu–O": 1.98, "Sb–O": 1.98, "Li–O": 2.02}, "neighbours": {"Li": "4 O (2 at 2.02 and 2 at 2.07 Å) [LiO₄ tetrahedron, angles 99 to 112°]", "Cu": "6 O (4 at 1.98 and 2 at 2.44 Å) [CuO₆ octahedron, uneven bonds, angles 79 to 101°]", "Sb": "6 O (2 at 1.98 and 4 at 2.01 Å) [SbO₆ octahedron, angles 82 to 98°]", "O1": "2 Cu at 1.98 Å, 1 Sb at 1.98 Å and 1 Li at 2.07 Å", "O2": "2 Sb at 2.01 Å, 1 Li at 2.02 Å and 1 Cu at 2.44 Å"}, "shortest_distances_of_other_pairs_Å": {"Cu–Cu": 2.86, "Sb–Sb": 3.02, "Cu–Sb": 3.11, "Li–Li": 3.35, "Li–Cu": 3.45, "Li–Sb": 3.52}, "lowest_mixture_of_other_formulas": [{"formula": "LiSbO3", "space_group": "Pnna", "share_of_atoms": 0.714, "formation_energy_eV_per_atom": -1.853, "structure_is_from": "the Materials Project"}, {"formula": "CuO", "space_group": "C2/c", "share_of_atoms": 0.286, "formation_energy_eV_per_atom": -0.771, "structure_is_from": "the Materials Project"}], "energy_above_that_mixture_meV_per_atom": 41}, "notes_on_the_results": {"notes": ["Through its 4 O, Li shares corners with 6 Cu and 6 Sb. Through its 6 O, Cu shares edges with 2 Cu and 4 Sb, and corners with 6 Li. Through its 6 O, Sb shares edges with 4 Cu and 2 Sb, and corners with 6 Li.", "Another structure of this formula, one from the Materials Project in space group Cmc2_1, lies 19 meV per atom below the crystal. That structure has a formation energy of −1.522 eV per atom and 11.0 Å³ per atom, and is listed with 28 atoms in its primitive cell. On its own mesh of k-points, that structure's gap is 1.6 eV in r²SCAN (a full calculation may find another magnetic order, and a gap that differs by about 1 eV).", "The magnetic order is undecided, since the lowest states are too close to rank with confidence.", "The gap depends on the order: in r²SCAN and on the same k-points, another state, with opposed spins and no net moment, has a gap that is 0.06 eV wider.", "The band gap is indirect, from Γ to a point near k = (0.5, 0.43, 0.5). Both edges of the gap belong to the minority spin. The least direct gap within one spin lies at a point near k = (0.5, 0.3, 0.5). Here k is in the reciprocal axes of the conventional cell.", "Without a U, the gap in r²SCAN of a compound with moments on an open d shell can be several times too narrow."]}, "run_times": {"relaxation_and_ground_state": ["The learned potential PET-MAD, first guess at the structure, which DFT may not use (14 atoms): 25 s on 4 vCPUs (Intel Xeon).", "r²SCAN single point, 11 runs: from 3 s (14 atoms, 48 k-points, light settings) to 18 s (28 atoms, 24 k-points, spin-polarised, light settings) on 4 vCPUs, summing to 1.9 min.", "r²SCAN single point, 6 runs (spin-polarised): from 7 s (56 atoms, 12 k-points, light settings) to 59 s (28 atoms, 128 k-points) on 16 vCPUs, summing to 2.1 min.", "r²SCAN relaxation (14 atoms, 72 k-points, spin-polarised, 5 steps): 15 s on 16 vCPUs (Intel Xeon).", "r²SCAN single point with band energies, 3 runs (14 atoms, 256 k-points, spin-polarised): from 13 s (bands at 92 k-points) to 23 s (bands at 38 k-points) on 16 vCPUs (Intel Xeon), summing to 55 s.", "r²SCAN single point with band energies (14 atoms, 48 k-points, bands at 16 k-points, spin-polarised): 20 s on 4 vCPUs (Intel Xeon).", "r²SCAN+SOC single point with band energies (14 atoms, 48 k-points, bands at 16 k-points): 12 s on 16 vCPUs (Intel Xeon).", "Together these used 66 vCPU-minutes."]}}